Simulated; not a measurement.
{"formula": "SrTaO2N", "space_group": "I4/mcm", "property": "Seebeck coefficient against doping and temperature", "of": {"carriers": "holes"}, "method": {"name": "Boltzmann equation at a constant relaxation time, on r²SCAN's bands with spin–orbit coupling", "program": "The DFT code and BoltzTraP2 26.3.1"}, "notes": ["BoltzTraP2 interpolated the bands from 340 k-points that symmetry leaves distinct, and misses further points near the edges by about 1 meV.", "Each mass is that of one parabolic band with as many holes and the same conductivity or Seebeck coefficient. Those are of the holes alone, and count the undoped crystal's own among them.", "While one sign of carrier conducts, the coefficient depends on how the relaxation time changes with energy, and not on its length. The second set of values has scattering in proportion to the density of states, which in doped crystals missed measurements by more, nearly always falling short, and sometimes had the wrong sign.", "Doping only moves the Fermi level in the static crystal's bands, which is crude at 10²¹ per cm³. Phonon drag and polarons are left out, and whether the crystal can be so doped or so heated isn't calculated.", "The remaining notes are on the crystal's structure and ground state.", "A real form can lie above another if it is made at high pressure or temperature. DFT can also misrank two forms, as r²SCAN puts rutile above anatase, and hcp Co above bcc.", "The gap in r²SCAN is typically 20 to 30% too narrow, by our tests."], "caution": "Some of these results are doubtful; see the notes after them.", "structure": {"cell": {"a": 5.621, "c": 8.191}, "sites": [["Sr", "4b", 0, 0.5, 0.25], ["Ta", "4c", 0, 0, 0], ["O", "8h", 0.2026, 0.7026, 0], ["N", "4a", 0, 0, 0.25]], "relaxed_in": "r²SCAN", "starting_structure": "a calculated one from the Materials Project"}, "values": {"net_doping_per_cm3": [1e+18, 1e+19, 1e+20, 1e+21], "seebeck_coefficient_microvolt_per_K": {"300 K": [481, 287, 127, 52], "600 K": [602, 406, 224, 91], "900 K": [654, 477, 287, 126]}, "seebeck_coefficient_with_scattering_by_density_of_states_microvolt_per_K": {"300 K": [413, 222, 70, 30], "600 K": [514, 318, 139, 42], "900 K": [564, 383, 195, 58]}, "seebeck_coefficient_by_axis_microvolt_per_K": {"a": {"300 K": [468, 274, 113, 39], "600 K": [579, 383, 202, 84], "900 K": [540, 461, 274, 139]}, "c": {"300 K": [482, 289, 129, 53], "600 K": [605, 408, 226, 92], "900 K": [667, 479, 288, 124]}}, "conductivity_over_relaxation_time_1e18_per_ohm_m_s": {"300 K": [0.069, 0.69, 6.5, 58], "600 K": [0.064, 0.64, 6.2, 55], "900 K": [0.06, 0.59, 5.8, 51]}, "conductivity_over_relaxation_time_by_axis_1e18_per_ohm_m_s": {"a": {"300 K": [0.012, 0.12, 1.0, 6.7], "600 K": [0.0099, 0.098, 0.9, 6.4], "900 K": [0.009, 0.082, 0.78, 6.2]}, "c": {"300 K": [0.18, 1.8, 17, 160], "600 K": [0.17, 1.7, 17, 150], "900 K": [0.16, 1.6, 16, 140]}}, "undoped_seebeck_coefficient_microvolt_per_K": {"600 K": 94, "900 K": 25}, "undoped_seebeck_coefficient_with_scattering_by_density_of_states_microvolt_per_K": {"600 K": 110, "900 K": 95}, "undoped_seebeck_coefficient_by_axis_microvolt_per_K": {"a": {"600 K": -805, "900 K": -627}, "c": {"600 K": 582, "900 K": 352}}, "undoped_conductivity_over_relaxation_time_1e18_per_ohm_m_s": {"600 K": 0.00015, "900 K": 0.013}, "undoped_conductivity_over_relaxation_time_by_axis_1e18_per_ohm_m_s": {"a": {"600 K": 8e-05, "900 K": 0.0064}, "c": {"600 K": 0.00029, "900 K": 0.026}}, "undoped_carriers_of_each_sign_per_cm3": {"600 K": 1300000000000000.0, "900 K": 1.1e+17}, "fermi_level_below_the_valence_band_top_eV": {"300 K": [-0.08, -0.01, 0.08, 0.27], "600 K": [-0.22, -0.1, 0.04, 0.26], "900 K": [-0.39, -0.21, -0.02, 0.23]}, "conductivity_mass_in_electron_masses": {"300 K": [0.41, 0.41, 0.43, 0.49], "600 K": [0.44, 0.44, 0.45, 0.51], "900 K": [0.48, 0.48, 0.49, 0.56]}, "seebeck_mass_in_electron_masses": {"300 K": [0.91, 0.92, 1.0, 1.7], "600 K": [1.2, 1.2, 1.3, 1.6], "900 K": [1.4, 1.4, 1.4, 1.6]}, "highest_power_factor_over_relaxation_time_1e10_W_per_m_K2_s": {"300 K": 17, "600 K": 49, "900 K": 81}, "doping_at_that_power_factor_per_cm3": {"300 K": 7e+20, "600 K": 7e+20, "900 K": 8e+20}, "seebeck_coefficient_at_that_power_factor_microvolt_per_K": {"300 K": 65, "600 K": 114, "900 K": 142}, "with_a_coefficient_of_at_least_100_microvolt_per_K": {"highest_power_factor_over_relaxation_time_1e10_W_per_m_K2_s": {"300 K": 12}, "doping_at_that_power_factor_per_cm3": {"300 K": 2e+20}, "seebeck_coefficient_at_that_power_factor_microvolt_per_K": {"300 K": 100}}, "gap_of_these_bands_eV": 1.11}, "ground_state": {"method": "r²SCAN", "program": "dft", "energy_above_hull_meV_per_atom": 48, "magnetic_order": "none"}, "notes_on_the_results": {"notes": ["The undoped crystal's own electrons and holes change the coefficient by 10 μV/K or more up to 10¹⁸ per cm³ at 900 K, and the second set's often at heavier doping and lower temperature too. Those values hang on the gap, and on giving electrons and holes the same relaxation time. r²SCAN usually makes a gap too narrow. HSE06 gives these bands a gap of 1.94 eV.", "The bands have a gap of 1.11 eV, against a gap of 1.20 eV without spin–orbit coupling.", "Within 0.3 eV of their top, the valence bands have maxima at Γ (one valley).", "The undoped values hang on the gap, and the coefficient above all on the assumption that electrons and holes have the same relaxation time. At 600 K they hold only for a perfect crystal, since a real one's defects can outnumber so few carriers. At 600 K the coefficient can be tens of μV/K off, since the sums count no state over 18 kT from the Fermi level. At 300 K the gap is too wide for the sums to give them.", "The values without an axis are for grains of all orientations side by side. It can conduct under 5% as well in the plane of a and b as it does at best, so the coefficient there is of little use, and a few carriers of the other sign can set it.", "The highest power factor is sought among the dopings of 10¹⁷ to 10²¹ per cm³ that give the coefficient the carriers' own sign, and leave the Fermi level within 0.5 eV of the gap. At 300 K its coefficient is under 100 μV/K in size, so the carriers' own conduction of heat would leave a poor thermoelectric.", "The remaining notes are on the crystal's structure and ground state.", "The crystal lies 48 meV per atom above another structure of this formula, one from the Materials Project in space group Pmc2_1."], "on_the_method": {"known_error": "In our only tests with gaps over 1 eV in r²SCAN, on three oxides and TiCoSb, whose gaps reach 2.2 eV, it fell short of all 14 measured coefficients, typically by a third."}}, "run_times": {"this_property": ["r²SCAN+SOC single point with band energies, 4 runs (10 atoms, 75 k-points): from 9 s (bands at 40 k-points) to 23 s (bands at 155 k-points) on 16 vCPUs (AMD EPYC), summing to 66 s.", "BoltzTraP2, band interpolation and Boltzmann transport (10 atoms, 8 bands, 340 irreducible k-points): 15 s on 4 vCPUs (Intel Xeon).", "BoltzTraP2, band interpolation and search for valleys (10 atoms, 8 bands, 340 irreducible k-points): 20 s on 4 vCPUs (Intel Xeon).", "Together these used 20 vCPU-minutes."]}}